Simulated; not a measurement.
{"formula": "Sc2VRu5B2", "space_group": "P4/mbm", "property": "Bader charges", "method": {"name": "r²SCAN, with Bader's analysis of the density", "program": "our DFT code", "known_error": "In our tests on over 100 crystals, our DFT code's and VASP's mean charges of an element differed by 0.01 e in the median, and by about 0.3 e at most, in perchlorates, where our DFT code's match a calculation with all the electrons."}, "notes": ["Sites are numbered by element in the order of the structure's list, and are given only where an element's atoms differ by 0.05 e or more.", "A Bader charge is not an oxidation state: in a salt it's usually smaller, and in an alloy it also counts how the atoms share the space.", "Our own script averages the atoms' charges, and gives any maximum of the density on a bond between two like atoms of a non-metal or metalloid to those atoms.", "Electrons between the atoms, as in an electride, count as an atom's unless the density has a maximum there."], "values": {"mean_charges_e": {"Sc": 1.58, "V": 1.06, "Ru": -0.71, "B": -0.34}, "charges_of_unlike_sites_e": {"Ru1": -0.51, "Ru2": -0.76}, "mean_basin_volumes_Å3": {"Sc": 9.6, "V": 9.6, "Ru": 17.1, "B": 7.8}}, "structure": {"cell": {"a": 9.302, "c": 3.001}, "sites": [["Sc", "4g", 0.1741, 0.6741, 0], ["V", "2a", 0, 0, 0], ["Ru", "2c", 0, 0.5, 0.5], ["Ru", "8j", 0.071, 0.2115, 0.5], ["B", "4g", 0.3763, 0.8763, 0]], "relaxed_in": "r²SCAN", "starting_structure": "a calculated one from the Alexandria database"}, "ground_state": {"method": "r²SCAN", "program": "our DFT code", "energy_above_hull_meV_per_atom": 0, "magnetic_order": "none"}, "run_times": {"this_property": ["Our DFT code, r²SCAN single point with Bader charges (20 atoms, 352 k-points): 31 s on 16 vCPUs (AMD EPYC)."]}}